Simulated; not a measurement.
{"formula": "TaCoRu", "space_group": "P6_3/mmc", "property": "phonon-limited electrical resistivity", "method": {"name": "An attempt at harmonic phonons and their coupling to each spin's electrons by linear response in PBEsol, without spin–orbit coupling", "program": "dft", "known_error": "It leaves out magnons and disorder of the spins, and in our tests it gave 0.24 to 0.79 times the measured resistivities of seven magnets that are ordered at 300 K, and Fe's current a polarisation of 21%, against 77% measured in a film (arXiv:2412.20531)."}, "notes": ["It's in PBEsol since we don't run r²SCAN's linear response on magnets.", "The remaining notes are on the crystal's structure and ground state.", "r²SCAN puts the magnetic metals Cr, Fe and Co too low in energy beside many of their compounds, so one that has been made can seem unstable, most of all where that element is among its competing phases."], "caution": "The crystal's structure or ground state is in some doubt; see the notes after the results.", "structure": {"cell": {"a": 4.226, "c": 5.279}, "sites": [["Ta", "2c", "1/3", "2/3", 0.25], ["Co", "2d", "1/3", "2/3", 0.75], ["Ru", "2a", 0, 0, 0]], "relaxed_in": "r²SCAN", "starting_structure": "a calculated one from the Alexandria database"}, "values": {"resistivity_300K_microohm_cm": null}, "ground_state": {"method": "r²SCAN", "program": "dft", "energy_above_hull_meV_per_atom": 55, "magnetic_order": "antiferromagnetic", "kind_of_order_is_decided_in_this_method": false}, "notes_on_the_results": {"notes": ["No value is given. PBEsol loses its moments, so the response would be of another state than the ground state's. Either state may be the real one.", "The remaining notes are on the crystal's structure and ground state.", "The magnetic order is undecided, since the lowest states are too close to rank with confidence. DFT often gives a metal weak moments that the real one lacks, so this one's may not be real."]}, "run_times": {"this_property": ["PBEsol single point, 3 runs (6 atoms): from 9 s (180 k-points, spin-polarised) to 27 s (1,440 k-points, spin-polarised) on 4 vCPUs (Intel Xeon), summing to 46 s.", "PBEsol relaxation (6 atoms, 567 k-points, 5 steps): 9 s on 4 vCPUs (Intel Xeon).", "Together these used 3.7 vCPU-minutes."]}}